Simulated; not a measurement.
{"material": "4 layers of GaS, stacked as AbbA CaaC BccB CbbC", "series": ["4 layers of GaS: the stacking changes"], "method": "Plane-wave PAW DFT in VASP, with static nuclei and a dipole correction, for a free-standing stack. It's relaxed in r²SCAN+rVV10 at 480 eV and 12×12 k-points, and again in each of rev-vdW-DF2, optB86b-vdW and LDA, on that method's own lattice. The lattice is the lone layer's. HSE06-D3(BJ) gives single points on the r²SCAN+rVV10 structures, at 350 eV and 6×6 k-points. Levels are generalised Kohn–Sham ones, on the mesh and the lines of symmetry, or for HSE06 on its mesh and at the main method's edges and valleys. Spin–orbit coupling is left out unless it's named, and starts with spin were tried in r²SCAN+rVV10. Each layer's type of structure is assumed, and it may never have been made in that form. The stacking is chosen, and keeps its threefold symmetry. It needn't be the lowest. The FFT grids are set by hand, so that compared runs share them, and VASP warns wherever one is under its accurate size.", "definitions": "A stacking's letters are its planes' sites from the bottom, with capitals for the anions and a space between layers. Two layers are parallel if the sites run the same way from the first plane of each to its second. The binding energy is against the layers alone on the same lattice, per area of one interface, and a spacing is between the facing planes of atoms. The potential's step is the electrostatic potential in the vacuum above less that below, and so is positive where the dipole points up. An electron's vacuum level is that much higher below than above. The polarisation is the dipole per area, which is ε₀ times the step. The moved electrons are those that cross the middle of a gap as the layers are put together.", "known_errors": ["Against measurements, r²SCAN+rVV10's mean absolute error, as a share of their mean, is 16% for the steps of BN's and four dichalcogenides' parallel stacks of 2 to 6 layers (chiefly Wang et al., arXiv:2108.07659, and Cao et al., arXiv:2407.20303; 14 values, mostly too low; 18% in changes between like cases, with 13 of 16 the right way; mark met); 0.3% for hexagonal layers' lattice constants, against their bulk crystals' (11 values, mostly too high; 2.2% in changes between like cases, with 53 of 53 the right way; mark met); 1.6% for the distances between layers' middles, against their bulk crystals' (13 values, mostly too high; 3.4% in changes between like cases, with 67 of 67 the right way; mark met). The marks are our own, and were set beforehand.", "r²SCAN+rVV10's steps are 10% off measured ones in bilayers and 20% in thicker stacks, for BN and dichalcogenides. It puts MoS₂'s above those of WS₂, MoSe₂ and WSe₂, where the one study of all four puts it lowest.", "The LDA has no long-range dispersion. Its binding energies in an early sample of bilayers differ from r²SCAN+rVV10's by 34% (144 cases, mostly below, and 50% at worst).", "Band edges and gaps weren't checked against measurements. These methods' gaps, HSE06's included, are usually under a free layer's quasiparticle gap."], "layers": [{"layer": "GaS", "structure": "of GaSe's type", "r²SCAN+rVV10": {"own_lattice_constant_A": 3.576, "strain_percent": 0.0, "size_of_its_own_step_V": 0.0}}], "each_layer_against_the_one_below": ["parallel", "parallel", "antiparallel"], "lattice_constant_A": {"r²SCAN+rVV10": 3.576, "rev-vdW-DF2": 3.6, "optB86b-vdW": 3.592, "LDA": 3.532}, "binding_energy_meV_per_A2": {"r²SCAN+rVV10": 15.58, "LDA": 8.46}, "spacings_from_the_bottom_A": {"r²SCAN+rVV10": [3.186, 3.181, 3.208], "rev-vdW-DF2": [3.128, 3.123, 3.163], "optB86b-vdW": [3.137, 3.125, 3.161], "LDA": [3.014, 3.012, 3.059]}, "potential's_step_mV": {"r²SCAN+rVV10": 20.8, "rev-vdW-DF2": 32.9, "optB86b-vdW": 30.2, "LDA": 46.2, "HSE06-D3(BJ)": 14.2}, "methods_agree_on_its_sign": "yes", "polarisation_pC_per_m": {"r²SCAN+rVV10": 0.184, "rev-vdW-DF2": 0.291, "optB86b-vdW": 0.267, "LDA": 0.409, "HSE06-D3(BJ)": 0.126}, "rise_of_the_mean_potential_at_the_atoms_from_each_layer_to_the_next_mV": {"r²SCAN+rVV10": [16.6, 11.0, -6.3], "rev-vdW-DF2": [23.4, 16.8, -7.1], "rev-vdW-DF2 with spin–orbit coupling": [23.4, 16.8, -7.1], "optB86b-vdW": [21.6, 16.1, -6.8], "LDA": [29.3, 24.0, -6.2], "HSE06": [14.0, 7.3, -7.0]}, "electrons_moved_up_across_each_gap_1e12_per_cm2": {"r²SCAN+rVV10": [-0.53, -0.52, 0.03]}, "gap_eV": {"r²SCAN+rVV10": 2.075, "rev-vdW-DF2": 1.752, "rev-vdW-DF2 with spin–orbit coupling": 1.75, "optB86b-vdW": 1.799, "LDA": 1.601, "HSE06": 2.548}, "valence_and_conduction_edges_against_the_vacuum_above_eV": {"r²SCAN+rVV10": [-5.961, -3.886], "rev-vdW-DF2": [-5.911, -4.159], "rev-vdW-DF2 with spin–orbit coupling": [-5.909, -4.159], "optB86b-vdW": [-5.889, -4.089], "LDA": [-5.792, -4.191], "HSE06": [-6.268, -3.719]}, "their_places": {"r²SCAN+rVV10": ["0.03 of the way from Γ to K, with 14%, 38%, 35% and 12% on the layers from the bottom", "M, with 10%, 28%, 44% and 18% on the layers from the bottom"], "rev-vdW-DF2 with spin–orbit coupling": ["0.10 of the way from Γ to K, with 15%, 39%, 34% and 12% on the layers from the bottom", "Γ, with 17%, 30%, 32% and 21% on the layers from the bottom"], "HSE06": ["Γ, with 14%, 38%, 36% and 12% on the layers from the bottom", "M, with 10%, 27%, 43% and 20% on the layers from the bottom"]}, "r²SCAN+rVV10_structure": {"cell_A": [[3.0972, -1.7882, 0.0], [3.0972, 1.7882, 0.0], [0.0, 0.0, 42.0]], "fractional_positions": {"S": "0.0000 0.0000 0.1676; 0.0000 0.0000 0.2769; 0.6667 0.6667 0.3528; 0.6667 0.6667 0.4620; 0.3333 0.3333 0.5377; 0.3333 0.3333 0.6470; 0.6667 0.6667 0.7234; 0.6667 0.6667 0.8326", "Ga": "0.3333 0.3333 0.1933; 0.3333 0.3333 0.2513; 0.0000 0.0000 0.3784; 0.0000 0.0000 0.4364; 0.6667 0.6667 0.5633; 0.6667 0.6667 0.6214; 0.3333 0.3333 0.7490; 0.3333 0.3333 0.8070"}}, "run_times": ["r²SCAN+rVV10 relaxation in VASP, 2 runs (4 atoms): 421 to 464 s each on 8 vCPUs (AMD EPYC).", "r²SCAN+rVV10 relaxation in VASP (16 atoms): 1,815 s on 32 vCPUs (AMD EPYC).", "r²SCAN+rVV10 relaxation in VASP (4 atoms): 190 s on 16 vCPUs (Intel Xeon).", "r²SCAN+rVV10 single point and bands in VASP (16 atoms): 697 s on 32 vCPUs (AMD EPYC).", "rev-vdW-DF2 relaxation in VASP, 2 runs (4 atoms): 139 to 238 s each on 8 vCPUs (Intel Xeon).", "rev-vdW-DF2 relaxation in VASP (16 atoms): 1,764 s on 16 vCPUs (AMD EPYC).", "rev-vdW-DF2 single point and bands in VASP (16 atoms): 458 s on 32 vCPUs (AMD EPYC).", "rev-vdW-DF2 single point and bands with spin–orbit coupling in VASP (16 atoms): 3,329 s on 32 vCPUs (AMD EPYC).", "optB86b-vdW relaxation in VASP, 2 runs (4 atoms): 146 to 241 s each on 8 vCPUs (AMD EPYC, Intel Xeon).", "optB86b-vdW relaxation in VASP (16 atoms): 1,135 s on 16 vCPUs (Intel Xeon).", "optB86b-vdW single point and bands in VASP (16 atoms): 399 s on 32 vCPUs (AMD EPYC).", "LDA relaxation in VASP, 2 runs (4 atoms): 76 to 93 s each on 8 vCPUs (Intel Xeon).", "LDA relaxation in VASP (16 atoms): 645 s on 16 vCPUs (AMD EPYC).", "LDA single point and bands in VASP (16 atoms): 321 s on 32 vCPUs (AMD EPYC).", "r²SCAN+rVV10 single points with spin in VASP (16 atoms): 1,896 s on 32 vCPUs (Intel Xeon).", "r²SCAN+rVV10 single points of the layers, together and alone, in VASP (16 atoms): 742 s on 32 vCPUs (AMD EPYC).", "HSE06-D3(BJ) single point in VASP (16 atoms): 2,203 s on 32 vCPUs (AMD EPYC)."]}